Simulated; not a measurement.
{"material": "MgY on AlN(10-10)", "family": "contacts to nitride semiconductors", "design": {"semiconductor": "AlN", "face": "(10-10)", "contact": "MgY"}, "name": "MgY on AlN(10-10)", "semiconductor": "AlN", "semiconductor_face": "(10-10)", "contact": "MgY", "contact_structure": "relaxed from COD 1539461", "contact_space_group": "Pm-3m", "spin": "none, so any magnetic order is left out", "terminating_element": null, "segregated_element": null, "method": "Periodic cells of alternating semiconductor and contact, each with two interfaces and its own orientation of the contact, which takes the strain. The learned potential PET-MAD chose each cell's endings and arrangement. Our DFT code then relaxed all but the semiconductor's middle in r²SCAN (PAW, 480 eV). A barrier joins r²SCAN's Fermi level to the bulk's HSE06 band edges through the electrostatic potential in that middle, with spin–orbit coupling in the valence edge. It and the interface energy are means of the cell's two interfaces. The interface energy is against the bulk semiconductor and the strained contact, whose strain energy is the learned potential's, at the chemical potentials given, which are in the middle of any range that is left free, and against the pure element for any added atoms. That with no reservoir has each cell at the potentials that favour it least, of those that the two crystals allow. A relaxation has settled once its forces are under 0.12 eV/Å and the next step promises under 0.03 eV, or once they are under 0.35 eV/Å and two steps have gained under 0.03 eV.", "check_against_measurements": {"summary": "This method failed its comparison with measurements on such contacts. Against published electron barriers of 13 contacts on GaN and AlN, it was 1.16 eV off (root mean square), though studies of n-type and p-type layers differ by more than that among themselves. Within one study, the difference between two contacts was 1.00 eV off, which is worse than the 0.42 eV of predicting none. AlGaN₂, BN, most compounds and interface energies are unchecked. That comparison came before the search was made to favour stoichiometric faces, and a rerun of most of its cases was still worse than predicting none. The calculated gaps of GaN and AlN are 3.15 and 5.61 eV, against a measured 3.43 (Liu et al., MRS Proceedings) and 6.02 (Physical Review B 82, 075208, 2010). So these values are this method's, and aren't known to be a real contact's.", "properties": {}}, "notes": ["with one cell, the barrier is that of the arrangement found, and another search could give a different one", "every interface is clean and at 0 K; the search lets the outer 3 to 4 Å of each crystal mix, which for a reactive metal can take up most or all of the contact, as that may be only 11 Å thick", "the search is short and can miss the lowest arrangement, and the barriers have no image lowering or band bending", "the k-mesh is shifted to leave out the zone's centre, so states at a band's very edge aren't sampled; a negative barrier means that the Fermi level lies in the band, and its size is rough", "VASP supplied the band edges' small steps from the k-mesh to the true extrema, and the spin–orbit shift", "in choosing the cells, any more or less N than a stoichiometric face has was priced at whichever end of the semiconductor's range of chemical potentials favours it least"], "electron_barrier_eV": 2.35, "hole_barrier_eV": 3.26, "hse06_band_gap_eV": 5.61, "interface_energy_J_per_m2": 0.66, "interface_energy_with_no_reservoir_J_per_m2": 1.31, "values_are": "means over the cells", "cells_without_a_result": 0, "barrier_standard_error_eV": 0.27, "barrier_standard_error_is": "from the 0.27 eV by which such a contact's cells usually scatter", "chemical_potentials_against_the_elements_eV": {"Al": -1.63, "N": -1.63, "Mg": -0.13, "Y": -0.13}, "cells": [{"contact_face": "(110)", "contact_strains_percent": [6.4, -6.0], "area_angstrom2": 61.8, "formula": "Al71Mg17N74Y18", "electron_barrier_eV": 2.35, "hole_barrier_eV": 3.26, "interface_energy_J_per_m2": 0.66, "rough_electron_barriers_at_the_semiconductors_upper_and_lower_faces_from_the_field_in_its_middle_eV": [2.45, 2.26], "k_mesh": [4, 4, 1], "largest_force_eV_per_angstrom": 0.033, "relaxation_settled": true, "thickest_mixed_layer_angstrom": 0.1, "contact_atoms": 35, "contact_atoms_over_3.6_angstrom_from_the_semiconductors": 23, "structure_from_the_learned_potential": {"lattice_angstrom": [[6.212, 0.0, 0.0], [0.0, 9.947, 0.0], [0.319, -2.519, 40.015]], "species": ["Y", "Mg", "Y", "Mg", "Mg", "Y", "Mg", "Y", "N", "N", "Y", "Mg", "Y", "N", "N", "Al", "Al", "N", "N", "Al", "Al", "N", "N", "Al", "N", "Al", "N", "Al", "Al", "Al", "N", "Al", "N", "Al", "Al", "N", "N", "N", "N", "N", "N", "Al", "Al", "Al", "Al", "Al", "N", "Al", "N", "Al", "N", "Al", "N", "Al", "N", "Al", "N", "Al", "N", "Al", "N", "Al", "N", "Al", "N", "Al", "N", "Al", "N", "Al", "N", "Al", "N", "Al", "N", "Al", "N", "Al", "N", "Al", "N", "Al", "N", "Al", "N", "Al", "N", "Al", "N", "Al", "N", "Al", "N", "Al", "N", "Al", "N", "Al", "N", "Al", "N", "Al", "N", "Al", "N", "Al", "N", "Al", "N", "Al", "N", "Al", "N", "Al", "N", "Al", "N", "Al", "N", "Al", "N", "Al", "N", "Al", "N", "Al", "Al", "Al", "Al", "N", "N", "N", "N", "Al", "Al", "N", "N", "Al", "N", "N", "Al", "Al", "N", "N", "Al", "Al", "N", "Al", "N", "Al", "Al", "N", "Al", "N", "N", "N", "Y", "Y", "Mg", "Mg", "Y", "Mg", "Mg", "Mg", "Y", "Mg", "Y", "Y", "Y", "Y", "Y", "Mg", "Mg", "Mg", "Y", "Y", "Y", "Mg", "Mg", "Mg"], "cartesian_positions_angstrom": [[3.605, 6.886, -16.35], [4.717, 0.479, -16.399], [6.008, 3.987, -16.238], [0.478, 7.412, -16.038], [2.911, 3.506, -15.839], [1.57, 0.396, -14.568], [4.654, 5.362, -13.753], [4.686, 8.617, -13.284], [6.155, 0.378, -13.104], [3.189, 0.353, -13.105], [4.647, 2.066, -13.086], [1.49, 3.394, -13.014], [1.593, 6.854, -12.98], [0.011, 8.015, -11.31], [3.087, 8.012, -11.3], [0.065, 9.949, -11.252], [3.047, 9.937, -11.253], [3.106, 3.024, -11.258], [-0.002, 3.022, -11.246], [3.142, 4.908, -11.19], [6.164, 4.907, -11.184], [1.546, 5.598, -10.374], [4.659, 0.581, -10.383], [4.655, 7.436, -10.356], [1.556, 0.566, -10.309], [1.555, 2.454, -10.31], [4.653, 5.545, -10.287], [1.548, 7.518, -10.251], [4.658, 2.487, -10.247], [4.659, 9.943, -8.536], [4.658, 8.047, -8.564], [1.551, 4.979, -8.514], [1.554, 3.081, -8.54], [1.553, 9.958, -8.492], [4.657, 4.979, -8.48], [1.55, 8.065, -8.498], [4.658, 3.084, -8.5], [6.204, 0.596, -7.636], [3.113, 0.595, -7.635], [3.096, 5.574, -7.631], [0.005, 5.573, -7.63], [3.115, 7.47, -7.615], [6.2, 7.469, -7.614], [0.004, 2.493, -7.608], [3.101, 2.492, -7.607], [3.109, 0.012, -5.819], [3.109, 8.061, -5.839], [3.103, 4.987, -5.816], [3.104, 3.088, -5.835], [6.209, 0.013, -5.819], [6.208, 8.062, -5.839], [6.215, 4.986, -5.816], [6.214, 3.088, -5.835], [1.553, 7.475, -4.931], [1.553, 5.576, -4.931], [1.553, 2.501, -4.931], [1.553, 0.602, -4.931], [4.659, 7.475, -4.931], [4.659, 5.576, -4.931], [4.659, 2.501, -4.931], [4.659, 0.602, -4.931], [4.659, 0.014, -3.138], [4.659, 8.062, -3.138], [4.659, 4.988, -3.138], [4.659, 3.089, -3.138], [1.553, 0.014, -3.138], [1.553, 8.062, -3.138], [1.553, 4.988, -3.138], [1.553, 3.089, -3.138], [3.106, 7.475, -2.242], [3.106, 5.576, -2.242], [3.106, 2.501, -2.242], [3.106, 0.602, -2.242], [6.212, 7.475, -2.242], [6.212, 5.576, -2.242], [6.212, 2.501, -2.242], [6.212, 0.602, -2.242], [6.212, 0.014, -0.448], [6.212, 8.062, -0.448], [6.212, 4.988, -0.448], [6.212, 3.089, -0.448], [3.106, 0.014, -0.448], [3.106, 8.062, -0.448], [3.106, 4.988, -0.448], [3.106, 3.089, -0.448], [4.659, 7.475, 0.448], [4.659, 5.576, 0.448], [4.659, 2.501, 0.448], [4.659, 0.602, 0.448], [1.553, 7.475, 0.448], [1.553, 5.576, 0.448], [1.553, 2.501, 0.448], [1.553, 0.602, 0.448], [1.553, 0.014, 2.242], [1.553, 8.062, 2.242], [1.553, 4.988, 2.242], [1.553, 3.089, 2.242], [4.659, 0.014, 2.242], [4.659, 8.062, 2.242], [4.659, 4.988, 2.242], [4.659, 3.089, 2.242], [6.212, 7.475, 3.138], [6.212, 5.576, 3.138], [6.212, 2.501, 3.138], [6.212, 0.602, 3.138], [3.106, 7.475, 3.138], [3.106, 5.576, 3.138], [3.106, 2.501, 3.138], [3.106, 0.602, 3.138], [3.106, 0.014, 4.931], [3.106, 8.062, 4.931], [3.106, 4.988, 4.931], [3.106, 3.089, 4.931], [6.212, 0.014, 4.931], [6.212, 8.062, 4.931], [6.212, 4.988, 4.931], [6.212, 3.089, 4.931], [1.552, 7.479, 5.822], [1.55, 5.581, 5.827], [1.554, 2.496, 5.807], [1.553, 0.599, 5.845], [4.659, 7.474, 5.824], [4.661, 5.575, 5.84], [4.66, 2.501, 5.814], [4.658, 0.601, 5.848], [1.547, 4.988, 7.595], [4.66, 9.943, 7.626], [4.667, 4.996, 7.621], [1.552, 9.951, 7.628], [1.56, 3.086, 7.608], [4.666, 3.092, 7.622], [1.546, 8.064, 7.634], [4.659, 8.052, 7.635], [3.11, 2.478, 8.465], [0.013, 2.484, 8.473], [3.089, 5.589, 8.5], [6.212, 0.59, 8.555], [3.092, 7.492, 8.527], [0.018, 5.575, 8.548], [3.106, 0.591, 8.557], [0.007, 7.477, 8.538], [3.049, 4.974, 10.232], [0.041, 3.071, 10.272], [3.102, 3.079, 10.274], [6.183, 9.944, 10.333], [0.04, 4.972, 10.322], [3.121, 8.079, 10.334], [3.132, 9.956, 10.347], [6.16, 8.066, 10.348], [4.674, 2.553, 11.122], [4.629, 7.353, 11.125], [4.629, 5.466, 11.157], [1.581, 2.506, 11.195], [4.663, 0.671, 11.32], [1.539, 0.567, 11.362], [1.593, 5.362, 11.413], [1.533, 7.612, 11.887], [3.641, 4.755, 13.092], [2.988, 0.832, 13.137], [0.584, 4.439, 13.17], [6.045, 1.072, 13.238], [4.659, 7.968, 13.851], [0.986, 9.198, 15.622], [5.023, 3.011, 15.988], [1.914, 2.829, 15.764], [2.956, 6.425, 15.841], [6.079, 6.107, 16.003], [4.044, 9.769, 16.209], [1.948, 7.904, 18.62], [3.828, 4.794, 18.618], [6.358, 1.068, 18.539], [5.065, 7.872, 18.594], [0.751, 4.329, 18.533], [3.207, 1.621, 18.617], [6.026, 6.105, 21.121], [1.982, 2.931, 21.318], [4.134, 9.745, 21.136], [2.898, 6.578, 21.533], [5.114, 2.921, 20.956], [1.042, 9.257, 21.545]]}, "structure_relaxed_in_r2scan": {"lattice_angstrom": [[6.212, 0.0, 0.0], [0.0, 9.947, 0.0], [0.271, -2.584, 40.116]], "species": ["Y", "Mg", "Y", "Mg", "Mg", "Y", "Mg", "Y", "N", "N", "Y", "Mg", "Y", "N", "N", "Al", "Al", "N", "N", "Al", "Al", "N", "N", "Al", "N", "Al", "N", "Al", "Al", "Al", "N", "Al", "N", "Al", "Al", "N", "N", "N", "N", "N", "N", "Al", "Al", "Al", "Al", "Al", "N", "Al", "N", "Al", "N", "Al", "N", "Al", "N", "Al", "N", "Al", "N", "Al", "N", "Al", "N", "Al", "N", "Al", "N", "Al", "N", "Al", "N", "Al", "N", "Al", "N", "Al", "N", "Al", "N", "Al", "N", "Al", "N", "Al", "N", "Al", "N", "Al", "N", "Al", "N", "Al", "N", "Al", "N", "Al", "N", "Al", "N", "Al", "N", "Al", "N", "Al", "N", "Al", "N", "Al", "N", "Al", "N", "Al", "N", "Al", "N", "Al", "N", "Al", "N", "Al", "N", "Al", "N", "Al", "N", "Al", "Al", "Al", "Al", "N", "N", "N", "N", "Al", "Al", "N", "N", "Al", "N", "N", "Al", "Al", "N", "N", "Al", "Al", "N", "Al", "N", "Al", "Al", "N", "Al", "N", "N", "N", "Y", "Y", "Mg", "Mg", "Y", "Mg", "Mg", "Mg", "Y", "Mg", "Y", "Y", "Y", "Y", "Y", "Mg", "Mg", "Mg", "Y", "Y", "Y", "Mg", "Mg", "Mg"], "cartesian_positions_angstrom": [[3.677, 6.993, -16.42], [4.752, 0.567, -16.446], [6.057, 4.084, -16.164], [0.564, 7.479, -16.108], [2.975, 3.563, -15.909], [1.597, 0.461, -14.572], [4.46, 5.389, -13.779], [4.671, 8.656, -13.348], [6.179, 0.371, -13.103], [3.208, 0.397, -13.093], [4.704, 2.07, -13.116], [1.55, 3.435, -13.038], [1.577, 6.914, -13.007], [0.012, 8.024, -11.286], [3.087, 8.036, -11.277], [0.066, 9.944, -11.262], [3.059, 9.954, -11.262], [3.11, 3.056, -11.24], [-0.001, 3.05, -11.234], [3.137, 4.95, -11.218], [6.167, 4.936, -11.215], [1.543, 5.614, -10.351], [4.668, 0.6, -10.372], [4.655, 7.444, -10.368], [1.559, 0.58, -10.309], [1.556, 2.47, -10.329], [4.658, 5.554, -10.276], [1.549, 7.524, -10.257], [4.657, 2.511, -10.263], [4.662, 9.955, -8.561], [4.659, 8.056, -8.552], [1.55, 4.988, -8.539], [1.554, 3.088, -8.53], [1.555, 9.967, -8.512], [4.658, 4.985, -8.497], [1.552, 8.075, -8.489], [4.659, 3.09, -8.49], [6.207, 0.602, -7.632], [3.115, 0.602, -7.633], [3.098, 5.578, -7.624], [0.006, 5.577, -7.622], [3.116, 7.476, -7.624], [6.2, 7.476, -7.623], [0.006, 2.499, -7.618], [3.101, 2.5, -7.618], [3.109, 0.015, -5.834], [3.109, 8.063, -5.831], [3.103, 4.989, -5.829], [3.104, 3.09, -5.827], [6.209, 0.015, -5.834], [6.209, 8.063, -5.83], [6.215, 4.988, -5.828], [6.214, 3.089, -5.828], [1.553, 7.475, -4.931], [1.553, 5.576, -4.931], [1.553, 2.501, -4.931], [1.553, 0.602, -4.931], [4.659, 7.475, -4.931], [4.659, 5.576, -4.931], [4.659, 2.501, -4.931], [4.659, 0.602, -4.931], [4.659, 0.014, -3.138], [4.659, 8.062, -3.138], [4.659, 4.988, -3.138], [4.659, 3.089, -3.138], [1.553, 0.014, -3.138], [1.553, 8.062, -3.138], [1.553, 4.988, -3.138], [1.553, 3.089, -3.138], [3.106, 7.475, -2.242], [3.106, 5.576, -2.242], [3.106, 2.501, -2.242], [3.106, 0.602, -2.242], [6.212, 7.475, -2.242], [6.212, 5.576, -2.242], [6.212, 2.501, -2.242], [6.212, 0.602, -2.242], [6.212, 0.014, -0.448], [6.212, 8.062, -0.448], [6.212, 4.988, -0.448], [6.212, 3.089, -0.448], [3.106, 0.014, -0.448], [3.106, 8.062, -0.448], [3.106, 4.988, -0.448], [3.106, 3.089, -0.448], [4.659, 7.475, 0.448], [4.659, 5.576, 0.448], [4.659, 2.501, 0.448], [4.659, 0.602, 0.448], [1.553, 7.475, 0.448], [1.553, 5.576, 0.448], [1.553, 2.501, 0.448], [1.553, 0.602, 0.448], [1.553, 0.014, 2.242], [1.553, 8.062, 2.242], [1.553, 4.988, 2.242], [1.553, 3.089, 2.242], [4.659, 0.014, 2.242], [4.659, 8.062, 2.242], [4.659, 4.988, 2.242], [4.659, 3.089, 2.242], [6.212, 7.475, 3.138], [6.212, 5.576, 3.138], [6.212, 2.501, 3.138], [6.212, 0.602, 3.138], [3.106, 7.475, 3.138], [3.106, 5.576, 3.138], [3.106, 2.501, 3.138], [3.106, 0.602, 3.138], [3.106, 0.014, 4.931], [3.106, 8.062, 4.931], [3.106, 4.988, 4.931], [3.106, 3.089, 4.931], [6.212, 0.014, 4.931], [6.212, 8.062, 4.931], [6.212, 4.988, 4.931], [6.212, 3.089, 4.931], [1.551, 7.479, 5.838], [1.55, 5.58, 5.82], [1.554, 2.496, 5.816], [1.553, 0.599, 5.838], [4.66, 7.474, 5.838], [4.66, 5.574, 5.833], [4.659, 2.502, 5.825], [4.659, 0.602, 5.84], [1.544, 4.994, 7.607], [4.662, 9.946, 7.638], [4.663, 5.002, 7.635], [1.553, 9.954, 7.64], [1.56, 3.09, 7.596], [4.664, 3.095, 7.613], [1.546, 8.067, 7.634], [4.659, 8.055, 7.63], [3.108, 2.49, 8.483], [0.012, 2.486, 8.481], [3.085, 5.593, 8.498], [6.214, 0.591, 8.55], [3.094, 7.495, 8.548], [0.014, 5.585, 8.535], [3.108, 0.601, 8.543], [0.004, 7.485, 8.565], [3.04, 4.99, 10.258], [0.045, 3.084, 10.241], [3.097, 3.093, 10.262], [6.187, 9.96, 10.365], [0.03, 4.983, 10.331], [3.139, 8.1, 10.324], [3.144, 9.979, 10.353], [6.156, 8.076, 10.355], [4.679, 2.598, 11.136], [4.63, 7.37, 11.176], [4.622, 5.48, 11.138], [1.573, 2.529, 11.18], [4.669, 0.703, 11.304], [1.552, 0.588, 11.345], [1.574, 5.409, 11.375], [1.558, 7.628, 11.88], [3.79, 4.735, 13.146], [2.92, 0.786, 13.13], [0.697, 4.578, 13.192], [5.954, 1.188, 13.291], [4.718, 7.933, 13.897], [0.848, 9.249, 15.688], [5.023, 3.009, 16.09], [1.929, 2.88, 15.742], [3.005, 6.364, 15.901], [6.139, 6.075, 16.055], [3.925, 9.8, 16.189], [1.917, 7.911, 18.683], [3.832, 4.758, 18.716], [6.373, 1.106, 18.552], [5.034, 7.889, 18.558], [0.761, 4.352, 18.597], [3.202, 1.594, 18.661], [6.04, 6.149, 21.152], [1.947, 2.959, 21.395], [4.119, 9.697, 21.122], [2.907, 6.558, 21.555], [5.098, 2.887, 21.077], [1.001, 9.334, 21.587]]}}], "notes_on_the_results": {"notes": ["the search could add or remove atoms at the chemical potentials given, as if from a reservoir, and the interface energy includes what that gained; had the two crystals been their only source, with pure elements left over, the same cells would give 1.31 J/m², or less if those elements reacted in turn"]}, "run_times": ["structure search with the learned potential PET-MAD (180 atoms): 494 s on 16 vCPUs (Intel Xeon).", "r²SCAN relaxation in our DFT code (180 atoms): 372 s on 16 vCPUs (Intel Xeon).", "r²SCAN single point in our DFT code (180 atoms): 722 s on 16 vCPUs (Intel Xeon)."]}